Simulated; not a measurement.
{"formula": "Na3AgO2", "space_group": "Ibam", "property": "Seebeck coefficient against doping and temperature", "of": {"carriers": "holes"}, "method": {"name": "Boltzmann equation at a constant relaxation time, on r²SCAN's bands with spin–orbit coupling", "program": "The DFT code and BoltzTraP2 26.3.1", "known_error": "In our only tests with gaps over 1 eV in r²SCAN, on three oxides and TiCoSb, whose gaps reach 2.2 eV, it fell short of all 14 measured coefficients, typically by a third."}, "notes": ["BoltzTraP2 interpolated the bands from 219 k-points that symmetry leaves distinct, and misses further points near the edges by about 1 meV.", "Each mass is that of one parabolic band with as many holes and the same conductivity or Seebeck coefficient.", "While one sign of carrier conducts, the coefficient depends on how the relaxation time changes with energy, and not on its length. The second set of values has scattering in proportion to the density of states, which in doped crystals missed measurements by more, nearly always falling short, and sometimes had the wrong sign.", "Doping only moves the Fermi level in the static crystal's bands, which is crude at 10²¹ per cm³. Phonon drag and polarons are left out, and whether the crystal can be so doped or so heated isn't calculated.", "The remaining notes are on the crystal's structure and ground state.", "r²SCAN puts Cu's and Ag's filled d levels too high, so such a compound's gap is typically 0.8 to 1.5 eV too narrow, and can close."], "caution": "Some of these results are doubtful; see the notes after them.", "values": {"net_doping_per_cm3": [1e+18, 1e+19, 1e+20, 1e+21], "seebeck_coefficient_microvolt_per_K": {"300 K": [520, 324, 151, 58], "600 K": [635, 437, 249, 104], "900 K": [699, 501, 307, 135]}, "seebeck_coefficient_with_scattering_by_density_of_states_microvolt_per_K": {"300 K": [452, 258, 89, 12], "600 K": [551, 354, 166, 50], "900 K": [618, 422, 230, 92]}, "seebeck_coefficient_by_axis_microvolt_per_K": {"a": {"300 K": [509, 313, 137, 13], "600 K": [597, 399, 207, 30], "900 K": [639, 441, 244, 49]}, "b": {"300 K": [497, 301, 120, -8], "600 K": [575, 377, 183, 20], "900 K": [620, 424, 228, 48]}, "c": {"300 K": [526, 330, 158, 67], "600 K": [649, 451, 263, 115], "900 K": [714, 516, 322, 146]}}, "conductivity_over_relaxation_time_1e18_per_ohm_m_s": {"300 K": [0.031, 0.3, 2.9, 21], "600 K": [0.026, 0.26, 2.5, 19], "900 K": [0.022, 0.22, 2.1, 18]}, "conductivity_over_relaxation_time_by_axis_1e18_per_ohm_m_s": {"a": {"300 K": [0.02, 0.2, 1.8, 8.0], "600 K": [0.014, 0.14, 1.3, 6.2], "900 K": [0.0095, 0.094, 0.88, 4.8]}, "b": {"300 K": [0.0079, 0.077, 0.65, 1.6], "600 K": [0.0048, 0.047, 0.41, 1.5], "900 K": [0.0029, 0.029, 0.26, 1.2]}, "c": {"300 K": [0.064, 0.64, 6.2, 54], "600 K": [0.059, 0.58, 5.7, 51], "900 K": [0.053, 0.53, 5.3, 48]}}, "undoped_seebeck_coefficient_microvolt_per_K": {"900 K": -244}, "undoped_seebeck_coefficient_with_scattering_by_density_of_states_microvolt_per_K": {"900 K": -678}, "undoped_seebeck_coefficient_by_axis_microvolt_per_K": {"a": {"900 K": -640}, "b": {"900 K": -863}, "c": {"900 K": 295}}, "undoped_conductivity_over_relaxation_time_1e18_per_ohm_m_s": {"900 K": 0.00048}, "undoped_conductivity_over_relaxation_time_by_axis_1e18_per_ohm_m_s": {"a": {"900 K": 0.00042}, "b": {"900 K": 0.00033}, "c": {"900 K": 0.00069}}, "undoped_carriers_of_each_sign_per_cm3": {"900 K": 7800000000000000.0}, "fermi_level_below_the_valence_band_top_eV": {"300 K": [-0.09, -0.03, 0.05, 0.21], "600 K": [-0.25, -0.13, 0.0, 0.19], "900 K": [-0.43, -0.25, -0.07, 0.16]}, "conductivity_mass_in_electron_masses": {"300 K": [0.92, 0.93, 0.98, 1.3], "600 K": [1.1, 1.1, 1.1, 1.4], "900 K": [1.3, 1.3, 1.3, 1.6]}, "seebeck_mass_in_electron_masses": {"300 K": [1.2, 1.2, 1.3, 2.0], "600 K": [1.5, 1.5, 1.6, 1.9], "900 K": [1.6, 1.6, 1.7, 1.8]}, "highest_power_factor_over_relaxation_time_1e10_W_per_m_K2_s": {"300 K": 7.5, "600 K": 22, "900 K": 33}, "doping_at_that_power_factor_per_cm3": {"300 K": 6e+20, "600 K": 6e+20, "900 K": 7e+20}, "seebeck_coefficient_at_that_power_factor_microvolt_per_K": {"300 K": 74, "600 K": 128, "900 K": 158}, "with_a_coefficient_of_at_least_100_microvolt_per_K": {"highest_power_factor_over_relaxation_time_1e10_W_per_m_K2_s": {"300 K": 7.1}, "doping_at_that_power_factor_per_cm3": {"300 K": 3e+20}, "seebeck_coefficient_at_that_power_factor_microvolt_per_K": {"300 K": 101}}, "gap_of_these_bands_eV": 1.52}, "structure": {"cell": {"a": 5.432, "b": 10.843, "c": 5.882}, "sites": [["Na", "4a", 0, 0, 0.25], ["Na", "8g", 0, 0.2604, 0.25], ["Ag", "4d", 0.5, 0, 0], ["O", "8j", 0.2258, 0.1353, 0]], "relaxed_in": "r²SCAN", "starting_structure": "a measured one from the Crystallography Open Database"}, "ground_state": {"method": "r²SCAN", "program": "dft", "energy_above_hull_meV_per_atom": 0, "magnetic_order": "none"}, "notes_on_the_results": {"notes": ["The bands have a gap of 1.52 eV, against a gap of 1.53 eV without spin–orbit coupling.", "Within 0.3 eV of their top, the valence bands have maxima at the zone-boundary point k = (0, 1, 0) (one valley). Here k is in the reciprocal axes of the conventional cell. Valleys with a barrier of under 15 meV between them count as one.", "The undoped values hang on the gap, and the coefficient above all on the assumption that electrons and holes have the same relaxation time. At 900 K they hold only for a perfect crystal, since a real one's defects can outnumber so few carriers. At 300 and 600 K the gap is too wide for the sums to give them.", "The values without an axis are for grains of all orientations side by side. It can conduct under 5% as well along b as it does at best, so the coefficient there is of little use.", "The highest power factor is sought among the dopings of 10¹⁷ to 10²¹ per cm³ that give the coefficient the carriers' own sign, and leave the Fermi level within 0.5 eV of the gap. At 300 K its coefficient is under 100 μV/K in size, so the carriers' own conduction of heat would leave a poor thermoelectric.", "The remaining notes are on the crystal's structure and ground state.", "Learned potentials relaxed some other structures of this formula and put them higher, and DFT didn't calculate them, so one may still be lower."]}, "run_times": {"this_property": ["r²SCAN+SOC single point with band energies, 3 runs (12 atoms, 72 k-points): from 13 s (bands at 48 k-points) to 24 s (bands at 139 k-points) on 16 vCPUs (AMD EPYC), summing to 52 s.", "BoltzTraP2, band interpolation and Boltzmann transport (12 atoms, 6 bands, 219 irreducible k-points): 5 s on 4 vCPUs (Intel Xeon).", "BoltzTraP2, band interpolation and search for valleys (12 atoms, 6 bands, 219 irreducible k-points): 2 s on 4 vCPUs (Intel Xeon).", "Together these used 14 vCPU-minutes."]}}